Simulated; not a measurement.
{"formula": "ZnGa2GeN4", "space_group": "I-42m", "property": "point defect", "of": {"defect": "Sb on Ge's site"}, "method": {"name": "HSE06 supercell at one k-point, with the atoms held where r²SCAN left them after a search in PBEsol, and corrected for its size", "program": "VASP 6.6.1, with our DFT code for the band gap and the permittivities, and pydefect 0.10.1 for the correction", "known_error": "Twenty donors' levels were 0.13 eV from measured ones on average, but the eight deeper than 0.1 eV were 0.3 off and the worst 1.2."}, "notes": ["Charges from +1 to −1 were calculated, in a supercell of 80 atoms whose images lie 10.0 Å apart. There, at one mean-value k-point, away from Γ, VASP relaxed ten defect structures with PBEsol, and then, with r²SCAN, the best at each charge that the defect held. A relaxation stops, often at its first step in the second functional, once it is predicted to gain under 4 meV more in the first or 8 meV in the second, and that gain is counted. One that runs out of steps may have up to 50 meV left. The size correction (after Kumagai and Oba) uses a static permittivity of 9.9 to 10.1 by axis.", "Only the nearest neighbours are listed, so longer bonds may be left out.", "The remaining notes are on the crystal's structure and ground state.", "The gap in r²SCAN is typically 20 to 30% too narrow, by our tests."], "caution": "Some of these results are doubtful; see the notes after them.", "values": {"host_band_gap_eV": 2.99, "stable_charges": [1, 0], "transition_levels": [{"charges": "+1/0", "above_valence_band_eV": 2.96, "below_conduction_band_eV": 0.03, "kind": "shallow donor"}]}, "structure": {"cell": {"a": 4.524, "c": 8.867}, "sites": [["Zn", "2a", 0, 0, 0], ["Ga", "4d", 0, 0.5, 0.25], ["Ge", "2b", 0, 0, 0.5], ["N", "8i", 0.234, 0.234, 0.3748]], "relaxed_in": "r²SCAN", "starting_structure": "a calculated one from the Alexandria database"}, "ground_state": {"method": "r²SCAN", "program": "our DFT code", "energy_above_hull_meV_per_atom": 6, "magnetic_order": "none"}, "notes_on_the_results": {"notes": ["VASP then ran HSE06 on two of the defect's structures and on the perfect cell, with the atoms held. Those are the states that were stable in r²SCAN or might become so, and the hybrid hasn't tested any other charge. The valence-band top is the perfect cell's highest level, moved by r²SCAN's step from its k-point to the true top, and the gap of 3.0 eV is HSE06's by our DFT code.", "As the Fermi level rises through the gap, the defect's charge goes from +1 to 0. (+1/0) is shallow: no deeper state of its electron was found, and a hydrogen-like model with a calculated band mass of 0.19 free-electron masses binds it by roughly 0.026 eV. No negative state was found to be stable in the gap.", "Counting from the valence-band top, the study from r²SCAN's energies, in the same gap, has (+1/0) shallow, about 0.026 eV from the conduction-band bottom by a hydrogen-like model.", "At a charge of +1, it has 4 N at 1.98 Å, where Ge had 4 N at 1.86 Å.", "At a charge of −1 the extra electrons spread widely from each of the search's usual starting structures that settled in PBEsol, whose conduction band lies too low. So three distorted starting structures were relaxed again at a k-point where that band lies 1.04 eV higher. The lowest structure that kept those electrons localised was relaxed in r²SCAN at the usual k-point, and kept them there too.", "A shallow level's depth isn't the hybrid's own, since the model takes its mass and permittivity from the study in r²SCAN. HSE06 often makes so wide a gap too narrow, by a few tenths of an eV or, in the widest, by over 2 eV, so levels may lie further from one edge or both than is given, and one just inside the true gap may be missed."]}, "run_times": {"this_property": ["Our DFT code, r²SCAN single point (8 atoms, 5×5×5 k-mesh): 7 s on 4 vCPUs (AMD EPYC).", "Our DFT code, HSE06 single point (8 atoms, 5×5×5 k-mesh): 13 s on 16 vCPUs (AMD EPYC).", "Our DFT code, r²SCAN single point with band energies (8 atoms, 245 k-points, bands at 4 k-points): 8 s on 4 vCPUs (AMD EPYC).", "Our DFT code, r²SCAN DFPT Γ-point phonons, permittivity and Born charges with their ground state (8 atoms, 147 k-points, further k-points of its own for the field's response): 83 s on 4 vCPUs (Intel Xeon Platinum 8488C).", "pydefect, finite-size charge corrections, 14 runs: 2 to 4 s each on 4 vCPUs, summing to 35 s.", "Its runs, timed or not, include those on the perfect crystal, and the semilocal search for the defect's structures."]}}